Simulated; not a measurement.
{"formula": "CeInGa2I6", "space_group": "R3", "property": "magnetic ground state among collinear orders", "method": {"name": "r²SCAN+U (U = 1 eV on Ce)", "program": "dft", "known_error": "On oxides and halides of Ce and uranium we have tested it on only two measured magnets, which are too few to give its error."}, "notes": ["The moments are spins alone, and a site's is that within a sphere whose radius is about 0.4 of its atom's shortest bond.", "The values with spin–orbit coupling rest on a further run, with no atom moved and the spins started along c. All the others leave it out. A small change in Ce's spin doesn't show that the coupling matters little.", "The electrons with a U may settle in several states, and this is the lowest that a search found in this cell. The moment on Ce is the spin alone, without the orbital moment, which opposes the spin and is usually larger.", "In our tests on UO₂, CeO₂ and CeF₃, the gap in r²SCAN+U was about 1 to 3 eV too narrow (against the measured gaps in Chen and Kaltsoyannis, J. Phys. Chem. C 126, 11426, 2022; Lukens et al., Chemical Science, 2023; and Itoh et al., Journal of Luminescence, 2009)."], "caution": "Some of these results are doubtful; see the notes after them.", "values": {"magnetic_order": "ferromagnetic", "kind_of_order_is_decided_in_this_method": false, "net_moment_μB_per_formula_unit": 1.0, "magnetisation_T": 0.026, "site_moments_μB": {"Ce": 1.03}, "with_spin_orbit": {"sizes_of_spin_moments_μB": {"Ce": 1.02}, "net_spin_moment_μB_per_formula_unit": 0.99}, "without_it_on_the_same_k_points": {"sizes_of_spin_moments_μB": {"Ce": 1.03}, "net_spin_moment_μB_per_formula_unit": 1.0}, "list_of_orders": [{"order": "spins opposed in 2/3 of the Ce–Ce pairs at 8.23 Å and 1/3 at 8.90 Å", "energy_meV_per_magnetic_atom": -0.1}, {"order": "spins opposed in none of the Ce–Ce pairs at 8.23 Å and all at 8.90 Å", "energy_meV_per_magnetic_atom": 0.0}, {"order": "spins opposed in 2/3 of the Ce–Ce pairs at 8.23 Å and 2/3 at 8.90 Å", "energy_meV_per_magnetic_atom": 0.0}, {"order": "parallel spins", "energy_meV_per_magnetic_atom": 0}]}, "structure": {"cell": {"a": 8.233, "c": 22.56}, "sites": [["Ce", "3a", 0, 0, 0], ["In", "3a", 0, 0, 0.4925], ["Ga", "3a", 0, 0, 0.186], ["Ga", "3a", 0, 0, 0.6794], ["I", "9b", 0.0166, 0.3346, 0.5934], ["I", "9b", 0.0484, 0.6946, 0.7558]], "relaxed_in": "r²SCAN+U (U = 1 eV on Ce)", "starting_structure": "a calculated one from the Alexandria database"}, "ground_state": {"method": "r²SCAN+U", "program": "dft", "energy_above_hull_meV_per_atom": 85}, "notes_on_the_results": {"notes": ["By their coarse meshes of k-points, the list's energies can be several meV off.", "The magnetic order is undecided, since the lowest states are too close to rank with confidence. One of them has opposed spins and no net moment, and the values are for another. The spins lie 8.2 Å or more apart and hardly couple, so they would be paramagnetic at all but the lowest temperatures.", "No state is clearly lower than this one, of those found from five collinear starts. The list's distances and energies, per Ce, are from rougher runs with fewer k-points, on the structure relaxed from parallel spins. With the full k-points, and relaxed only where that promised a gain, the best other state lies 0.1 meV per Ce lower. That is so slight that parallel spins are shown by convention. The list leaves out the state without moments, which lies at +988."]}}